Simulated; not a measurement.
{"series": "A metal's adatom takes a ligand from the terrace and desorbs (the metal and its face: Ta on Ta(110); the atoms of that element that it already has: 3; its other ligands, which are O atoms: 0; the atoms of that element on the cell's terrace: 4)", "what_changes": "the element that it takes", "about": "These values are gathered from the members' own records, and the series may have further members that aren't given here. A pair of members is compared in the methods that have both. The methods disagree on it if two put it in opposite orders, each by more than any stated margin, and it's otherwise too close to tell if one is within that margin. Signs are counted likewise. A percentage is null where the mean size is within the margin. Agreement between methods doesn't show that they're right.", "quantities": [{"quantity": "the barrier to the ligand's uptake, from the lowest earlier minimum, in eV"}, {"quantity": "the reaction energy of the ligand's uptake, to the lowest adsorbed product found, in eV", "methods_and_checks": ["Plane-wave PAW DFT on slabs in the DFT code, with no zero-point terms. A learned potential proposed the structures, r²SCAN+rVV10 converged them, and any other method is a single point on those. This sort of step hasn't been checked against measurements. In a related check of 14 measured bonds of H, O, Cl and I atoms to metals, r²SCAN+rVV10 overbound by a mean 12% (28% in the four with a halogen), where RPBE erred by 5%. RPBE has no dispersion term, so can put a state that dispersion binds, as it does a large adsorbed molecule, far too high. The methods' agreement is therefore also counted without it."]}, {"quantity": "the desorption energy of the lowest adsorbed product found, in eV", "methods_and_checks": ["Plane-wave PAW DFT on slabs in the DFT code, with no zero-point terms. A learned potential proposed the structures, r²SCAN+rVV10 converged them, and any other method is a single point on those. This sort of step hasn't been checked against measurements. In a related check of 14 measured bonds of H, O, Cl and I atoms to metals, r²SCAN+rVV10 overbound by a mean 12% (28% in the four with a halogen), where RPBE erred by 5%. RPBE has no dispersion term, so can put a state that dispersion binds, as it does a large adsorbed molecule, far too high. The methods' agreement is therefore also counted without it."]}, {"quantity": "the reaction energy, to the product in the gas, in eV", "methods_and_checks": ["Plane-wave PAW DFT on slabs in the DFT code, with no zero-point terms. A learned potential proposed the structures, r²SCAN+rVV10 converged them, and any other method is a single point on those. This sort of step hasn't been checked against measurements. In a related check of 14 measured bonds of H, O, Cl and I atoms to metals, r²SCAN+rVV10 overbound by a mean 12% (28% in the four with a halogen), where RPBE erred by 5%. RPBE has no dispersion term, so can put a state that dispersion binds, as it does a large adsorbed molecule, far too high. The methods' agreement is therefore also counted without it."], "agreement": {"margin": 0.03, "all methods but RPBE": {"on_each_pair's_order": {"agree": 3, "disagree": 0}}, "all methods": {"on_each_pair's_order": {"agree": 3, "disagree": 0}}, "rev-vdW-DF2 against r²SCAN+rVV10": {"on_each_pair's_order": {"agree": 3, "disagree": 0}, "mean_difference": -0.55, "mean_absolute_difference_as_percent_of_the_mean_size": 11.0}, "RPBE against r²SCAN+rVV10": {"on_each_pair's_order": {"agree": 3, "disagree": 0}, "mean_difference": -2.46, "mean_absolute_difference_as_percent_of_the_mean_size": 49.2}}}]}